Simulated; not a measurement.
{"formula": "C20H18Cr", "space_group": "P2_1/c", "property": "effective masses", "method": {"name": "r²SCAN+rVV10 without spin–orbit coupling or phonons, as the bare bands' conductivity masses, averaged over each edge's carriers at 300 K", "program": "The DFT code and BoltzTraP2 26.3.1"}, "notes": ["A carrier's mass is the harmonic mean over directions.", "The distance to the next band is the least at one k-point, among the states within 0.1 eV of the edge.", "The moments are held in their order, which a real crystal may have lost at 300 K. Another order, even of nearly the same energy, can halve or double a heavy mass.", "Values are capped at 50 mₑ. A heavier mass is only rough, and the interpolation's noise can make it far too light.", "Coordinates of k are in the reciprocal axes of the conventional cell.", "The remaining notes are on the crystal's structure and ground state.", "Without a U, the gap in r²SCAN+rVV10 of a compound with moments on an open d shell can be several times too narrow.", "r²SCAN+rVV10 can choose the wrong magnetic order, or give one to a crystal that really has none."], "caution": "Some of these results are doubtful; see the notes after them.", "structure": {"cell": {"a": 8.591, "b": 7.642, "c": 11.533, "beta": 99.44}, "sites": [["Cr", "2a", 0, 0, 0], ["C", "4e", 0.0438, 0.2139, 0.4907], ["C", "4e", 0.0527, 0.6445, 0.6844], ["C", "4e", 0.095, 0.7371, 0.097], ["C", "4e", 0.1112, 0.0989, 0.8506], ["C", "4e", 0.1683, 0.5886, 0.7776], ["C", "4e", 0.1714, 0.1956, 0.9534], ["C", "4e", 0.2508, 0.675, 0.1073], ["C", "4e", 0.3202, 0.6537, 0.7859], ["C", "4e", 0.3371, 0.1944, 0.0174], ["C", "4e", 0.3612, 0.7287, 0.2022], ["H", "4e", 0.0534, 0.1329, 0.5683], ["H", "4e", 0.1386, 0.4954, 0.8413], ["H", "4e", 0.179, 0.0128, 0.8033], ["H", "4e", 0.2833, 0.5865, 0.0418], ["H", "4e", 0.3421, 0.2453, 0.1063], ["H", "4e", 0.3872, 0.0627, 0.0237], ["H", "4e", 0.4096, 0.6135, 0.8585], ["H", "4e", 0.4133, 0.2246, 0.472], ["H", "4e", 0.4809, 0.6787, 0.2126]], "relaxed_in": "r²SCAN+rVV10", "starting_structure": "a measured one from the Crystallography Open Database"}, "values": {"electron_mass_mₑ": 50, "electron_masses_by_direction_mₑ": {"along b": 21, "at 4° from a": "over 50", "at 4° from the normal to the ab plane": "over 50"}, "electron_density_of_states_mass_mₑ": 12, "effective_density_of_conduction_states_at_300_K_per_cm3": 1.1e+21, "conduction_bottom_at": "zone-boundary point k = (0, 0, 0.5)", "distance_to_the_next_conduction_band_of_its_spin_eV": 0.22, "hole_mass_mₑ": "over 50", "hole_masses_by_direction_mₑ": {"along b": 28, "at 6° from the normal to the ab plane": "over 50", "at 6° from a": "over 50"}, "hole_density_of_states_mass_mₑ": 14, "effective_density_of_valence_states_at_300_K_per_cm3": 1.4e+21, "valence_top_at": "zone-boundary point k = (0.5, 0, −0.5)", "distance_to_the_next_valence_band_of_its_spin_eV": 1.56}, "ground_state": {"method": "r²SCAN+rVV10", "program": "dft", "energy_above_hull_meV_per_atom": 157, "magnetic_order": "antiferromagnetic"}, "notes_on_the_results": {"notes": ["Electrons, whose edge lies at the zone-boundary point k = (0, 0, 0.5): 20.8 mₑ along b, 94 at 4° from a and 690 at 4° from the normal to the ab plane, with a harmonic mean of 50.0. Their density-of-states mass, with all bands and valleys, is 12.2 mₑ. At the edge's own wavevector, the next band of its spin lies 0.28 eV higher. Among the states within 0.1 eV of the edge, that vertical distance falls to about 0.22 eV.", "The valence band comes within 0.02 eV of its top at the zone-boundary point k = (0, 0, 0.5) too.", "Holes, whose edge lies at the zone-boundary point k = (0.5, 0, −0.5): 28.4 mₑ along b, 200 at 6° from the normal to the ab plane and 480 at 6° from a, with a harmonic mean of 71. Their band comes within 0.02 eV of that edge at the zone-boundary point k = (0, 0, 0.5), where the gap counts as direct. Their density-of-states mass, with all bands and valleys, is 14.5 mₑ. At the edge's own wavevector, the next band of its spin lies 1.63 eV lower. Among the states within 0.1 eV of the edge, that vertical distance falls to about 1.56 eV.", "The gap of these bands, 1.15 eV, is well under HSE06's, 2.28, but HSE06 can overstate the gaps of such compounds, so either may be the nearer.", "The remaining notes are on the crystal's structure and ground state.", "Its volume ends 5% smaller than in the measured structure from which it began. The calculation leaves out thermal and zero-point expansion."], "on_the_method": {"known_error": "We have no test on magnets or on crystals of molecules or on bands as narrow as its electrons' and holes', whose masses depend strongly on the functional, and whose real carriers often hop as small polarons."}}, "run_times": {"this_property": ["r²SCAN+rVV10 single point with band energies, 5 runs (78 atoms, 60 k-points, spin-polarised): from 53 s (bands at 37 k-points) to 7.0 min (bands at 320 k-points) on 16 vCPUs, summing to 12 min.", "BoltzTraP2, band interpolation and Boltzmann transport (78 atoms, 6 bands, 57 irreducible k-points): 2 s on 4 vCPUs (Intel Xeon).", "Together these used 3.3 vCPU-hours."]}}